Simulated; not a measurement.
{"formula": "LaTiTaO6", "space_group": "C2", "property": "band gap", "method": {"name": "HSE06, without phonons or spin–orbit coupling, but for the values that name the coupling", "program": "dft"}, "notes": ["HSE06's band edges were sought on its k-mesh, at points where the ground state's bands lie at or near their edges, and where its own levels pointed to a narrower gap. So a place that symmetry doesn't fix is usually taken from those bands, and is only rough.", "The change that spin–orbit coupling makes to the gap is from HSE06 made self-consistent with it.", "Coordinates of k are in the reciprocal axes of the conventional cell."], "structure": {"cell": {"a": 11.226, "b": 8.861, "c": 5.272, "beta": 115.09}, "sites": [["La", "2a", 0, 0, 0], ["La", "2b", 0, 0.3877, 0.5], ["Ti", "4c", 0.2365, 0.6112, 0.2022], ["Ta", "4c", 0.2336, 0.7755, 0.6989], ["O", "4c", 0.1405, 0.1536, 0.4007], ["O", "4c", 0.1411, 0.2347, 0.8997], ["O", "4c", 0.1418, 0.6124, 0.7944], ["O", "4c", 0.1413, 0.7723, 0.2887], ["O", "4c", 0.1412, 0.9398, 0.7733], ["O", "4c", 0.146, 0.4515, 0.2789]], "relaxed_in": "r²SCAN", "starting_structure": "a calculated one from the Materials Project"}, "values": {"band_gap_eV": 5.17, "gap_type": "indirect", "valence_top_at": "near k = (0, 0.67, 0)", "conduction_bottom_at": "zone-boundary point k = (0.5, 0.5, −0.5)", "least_direct_gap_eV": 5.3, "least_direct_gap_at": "zone-boundary point k = (0.5, 0.5, −0.5)", "band_gap_with_spin_orbit_eV": 5.15, "least_direct_gap_with_spin_orbit_eV": 5.28}, "ground_state": {"method": "r²SCAN", "program": "dft", "energy_above_hull_meV_per_atom": 16, "band_gap_eV": 3.93, "band_gap_with_spin_orbit_eV": 3.91, "magnetic_order": "none"}, "notes_on_the_results": {"notes": ["The remaining notes are on the crystal's structure and ground state.", "The crystal lies 16 meV per atom above another structure of this formula, one from the Materials Project in space group Pna2_1."], "on_the_method": {"known_error": "In our tests on 35 oxides of early transition metals to which it gave over 4 eV, HSE06's gap was always wider than the measured one, mostly an edge of absorption, by 1.0 eV on average."}}, "run_times": {"this_property": ["HSE06 single point with band energies, 2 runs (18 atoms): 11 s (18 k-points, bands at 1 k-point) and 27 s (30 k-points, bands at 8 k-points) on 16 vCPUs (AMD EPYC).", "HSE06+SOC single point with band energies (18 atoms, 18 k-points, bands at 1 k-point): 81 s on 16 vCPUs (AMD EPYC).", "Together these used 32 vCPU-minutes."]}}